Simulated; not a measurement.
{"formula": "Sr3NiRhO6", "space_group": "R-3c", "property": "orbital make-up of the electronic states", "method": {"name": "r²SCAN+U (U = 2.4 eV on Ni), with Löwdin's projections of the states", "program": "our DFT code", "known_error": "In our tests on eleven compounds of Cr to Ni, VASP's U, which acts on other orbitals than our DFT code's, gave the d states 1 to 9 points more of the valence edge, in one made the lowest empty state another band's, and moved the d states' centre up by up to 0.4 eV and the anion's p down by up to 0.6 in the five where those were compared, while another choice of orbitals often changes a share by 10 to 60% of itself."}, "notes": ["Our DFT code projects the states on free atoms' orbitals, made orthogonal by Löwdin's method, and our own script averages over energy, so counts and shares are approximate.", "A shell's centre is the mean energy of the middle 80% of its filled states, over all its element's atoms, and its marks are the means around their 10% and 90% points. Its count includes its share of the bonds, so a formally empty shell has one too.", "What a shell has below the lowest energy that is counted, as in the 2s bands of N, O and F, is left out, so its count can be short.", "Energies are from the valence-band top, and states are counted down to −12 eV. A shell may have gaps between its marks, so its centre is a mean and needn't be a level. Weight in a distant band can pull a mark far out, and the centre too.", "The U lowers the filled states of the shell that it acts on and raises the empty ones, so these figures depend on its size.", "The shares of the highest filled and the lowest empty state are means over any states that are degenerate with them. Those within 0.3 eV can differ, since a flatter band nearby can outweigh that state.", "The rest of the states lies in shells that aren't named, such as most elements' outer s, or in no orbital, as between the atoms. Most metals' empty p shells aren't projected on, so their neighbours' counts and shares take in part of that weight.", "The empty d shell of Sr is projected on for the shares, and not for the counts.", "The d shell of Sr is wide enough to take in part of the neighbours' states, so its weight in the filled states can be too high.", "The remaining notes are on the crystal's structure and ground state.", "r²SCAN+U can choose the wrong magnetic order, or give one to a crystal that really has none."], "caution": "The crystal's structure or ground state is in some doubt; see the notes after the results.", "structure": {"cell": {"a": 9.593, "c": 11.057}, "sites": [["Sr", "18e", 0.3657, 0, 0.25], ["Ni", "6a", 0, 0, 0.25], ["Rh", "6b", 0, 0, 0], ["O", "36f", 0.0259, 0.174, 0.3863]], "relaxed_in": "r²SCAN+U (U = 2.4 eV on Ni)", "starting_structure": "a calculated one from the Materials Project"}, "values": {"filled_shells": {"Ni 3d": {"electrons_per_atom": 8.2, "centre_eV": -3.82, "lower_mark_eV": -5.8, "upper_mark_eV": -1.7}, "Rh 4d": {"electrons_per_atom": 7.0, "centre_eV": -3.44, "lower_mark_eV": -5.8, "upper_mark_eV": -0.4}, "O 2p": {"electrons_per_atom": 5.2, "centre_eV": -3.02, "lower_mark_eV": -5.3, "upper_mark_eV": -1.2}}, "shares_within_0.3_eV_of_the_valence_band_top_percent": {"Rh 4d": 51, "O 2p": 42, "Sr 4d": 3, "Ni 3d": 2, "the rest": 3}, "shares_within_0.3_eV_of_the_conduction_band_bottom_percent": {"Rh 4d": 54, "O 2p": 39, "Sr 4d": 3, "Ni 3d": 2, "the rest": 3}, "shares_of_the_highest_filled_state_percent": {"Rh 4d": 51, "O 2p": 43, "Ni 3d": 2, "Sr 4d": 1, "the rest": 4}, "shares_of_the_lowest_empty_state_percent": {"Rh 4d": 55, "O 2p": 36, "Sr 4d": 5, "Ni 3d": 2, "the rest": 2}, "other_spins_edge_below_the_valence_band_top_eV": 0.26, "other_spins_edge_above_the_conduction_band_bottom_eV": 2.37, "top_and_bottom_have_opposite_spins": false}, "ground_state": {"method": "r²SCAN+U", "program": "our DFT code", "energy_above_hull_meV_per_atom": 3, "magnetic_order": "ferrimagnetic"}, "notes_on_the_results": {"notes": ["The remaining notes are on the crystal's structure and ground state.", "A distortion to a lower symmetry strains the crystal by up to 0.8% and shifts atoms by up to 0.04 Å, which is averaged out in the structure that is given.", "The electrons with a U may settle in several states, and this is the lowest that a search found in this cell.", "The crystal has moments on Rh, which has no U, and in our tests on such compounds so narrow a gap in r²SCAN+U was typically a seventh of HSE06's.", "The ground state leaves out spin–orbit coupling, which is strong on Rh, and can change or remove the moments, and with them the order and any gap."]}, "run_times": {"this_property": ["Our DFT code, r²SCAN+U single point with density of states, 2 runs (44 atoms, 60 k-points, 324-point k-mesh for the density of states, spin-polarised): 6.3 to 6.4 min each on 16 vCPUs (AMD EPYC).", "Of these, the runs added for the analysis of the shells (methods run: r²SCAN+U) used 1.7 vCPU-hours.", "Of these, the runs added for the analysis of the band edges (methods run: r²SCAN+U) used 1.7 vCPU-hours.", "A calculation may also rest on runs that weren't added for it."]}}